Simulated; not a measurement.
{"formula": "ZrPtAuZn", "space_group": "F-43m", "property": "plasma frequency and Fermi velocity", "method": {"name": "r²SCAN", "program": "The DFT code and BoltzTraP2 26.3.1", "known_error": "In our tests on 28 metals, its plasma frequencies missed the measured ones by 13% in the median and were mostly too high, most of all in the magnets Fe and FeSn, at 1.7 and 2.6 times the measured."}, "notes": ["BoltzTraP2 interpolated the bands from 256 irreducible k-points. The sums over the Fermi surface are at 300 K, without spin–orbit coupling. The plasma frequency is Drude's, unscreened. All electrons are taken to have one mean free path λ, which isn't calculated. Correlations that make electrons heavier are left out."], "structure": {"cell": {"a": 6.502}, "sites": [["Zr", "4a", 0, 0, 0], ["Pt", "4c", 0.25, 0.25, 0.25], ["Au", "4d", 0.75, 0.75, 0.75], ["Zn", "4b", 0.5, 0.5, 0.5]], "relaxed_in": "r²SCAN", "starting_structure": "a calculated one from the Open Quantum Materials Database"}, "values": {"plasma_frequency_eV": 5.97, "rms_fermi_velocity_1e5_m_per_s": 6.82, "resistivity_times_mean_free_path_1e-16_ohm_m2": 9.73}, "ground_state": {"method": "r²SCAN", "program": "dft", "energy_above_hull_meV_per_atom": 81, "magnetic_order": "none"}, "notes_on_the_results": {"notes": ["On their own k-mesh, these sums have 0.50 states per eV and atom at the Fermi level."]}, "run_times": {"this_property": ["r²SCAN single point with band energies, 5 runs (4 atoms, 9×9×9 k-mesh): from 7 s (bands at 45 k-points) to 21 s (bands at 320 k-points) on 4 vCPUs (AMD EPYC), summing to 60 s.", "BoltzTraP2, band interpolation and Boltzmann transport, 3 runs (4 atoms, 4 bands): from 14 s (45 irreducible k-points) to 15 s (104 irreducible k-points) on 4 vCPUs (AMD EPYC), summing to 43 s.", "Together these used 6.9 vCPU-minutes."]}}